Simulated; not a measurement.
{"formula": "Ag3Zn7Ga", "space_group": "P3m1", "property": "relaxed structure and formation energy", "method": {"name": "r²SCAN", "program": "dft", "known_error": "On alloys and other crystals with few anions or none in our tests, it missed measured formation enthalpies by 0.05 eV per atom and volumes by 1.5% on average. Its competing phases and elements may have used any of our builds. Put on one zero, their energies agreed within 0.13 meV per atom in nine of ten, but about one magnetic run in fifty ended in another state."}, "notes": ["A learned potential took the relaxation's first steps, and DFT finished it. No distortion of lower symmetry was looked for, except any that an order of spins or orbitals brings, so the crystal may be unstable against one.", "The hull is built from a list of measured and predicted phases of these elements, in the same method. Most of those were relaxed by a learned potential and then loosely by DFT, which in a few left the potential's cell as it was.", "In our tests the cohesive energies of 22 transition metals missed by 0.4 eV per atom on average, and a compound carries its elements' errors in proportion.", "The states at the Fermi level are averaged over about 0.1 eV.", "A label such as Zn1 counts that element's sites, in the structure's order.", "The formation energy is relative to fcc Ag, hcp Zn and α-Ga.", "Our list of phases has no other structure of this formula, so none was compared."], "structure": {"cell": {"a": 5.541, "c": 6.651}, "sites": [["Ag", "3d", 0.1663, 0.8337, 0], ["Zn", "1a", 0, 0, 0.3339], ["Zn", "3d", 0.5033, 0.4967, 0.3308], ["Zn", "3d", 0.8317, 0.1683, 0.663], ["Ga", "1b", "1/3", "2/3", 0.6644]], "relaxed_in": "r²SCAN", "before_relaxation": {"source": "a calculated one from the Alexandria database", "space_group": "P3m1", "cell": {"a": 5.61, "c": 6.814}, "sites": [["Ag", "3d", 0.1662, 0.8338, 0], ["Zn", "1a", 0, 0, 0.3359], ["Zn", "3d", 0.5036, 0.4964, 0.3262], ["Zn", "3d", 0.8304, 0.1696, 0.6678], ["Ga", "1b", "1/3", "2/3", 0.6633]]}}, "values": {"formation_energy_eV_per_atom": 0.059, "energy_above_hull_meV_per_atom": 99, "cohesive_energy_eV_per_atom": 1.92, "band_gap_eV": 0.0, "states_at_fermi_level_per_eV_per_atom": 0.26, "unenhanced_sommerfeld_coefficient_mJ_per_K2_per_mol_of_atoms": 0.62, "density_g_per_cm3": 7.99, "volume_Å3_per_atom": 16.08, "magnetic_order": "none", "dimensions_of_bonding": 3, "is_polar": true, "nearest_neighbours_Å": {"Zn–Zn": 2.71, "Ag–Zn": 2.73, "Ag–Ga": 2.75}, "neighbours": {"Ag": "5 Zn (2 at 2.73, 1 at 2.74 and 2 at 2.76 Å), 1 Ga at 2.75 Å and 4 Ag (2 at 2.77 and 2 at 2.78 Å)", "Zn1": "9 Zn (3 at 2.72 and 6 at 2.77 Å) and 3 Ag at 2.74 Å [cuboctahedron]", "Zn2": "8 Zn at 2.71 to 2.82 Å, 2 Ag at 2.73 Å and 1 Ga at 2.75 Å", "Zn3": "7 Zn at 2.71 to 2.80 Å, 2 Ag at 2.76 Å and 2 Ga at 2.77 Å", "Ga": "3 Ag at 2.75 Å and 9 Zn (3 at 2.75 and 6 at 2.77 Å) [cuboctahedron]"}, "lowest_mixture_of_other_formulas": [{"formula": "AgZn2", "space_group": "Fd-3m", "share_of_atoms": 0.727, "formation_energy_eV_per_atom": -0.048, "structure_is_by_analogy": true}, {"formula": "AgZn5", "space_group": "P-62m", "share_of_atoms": 0.182, "formation_energy_eV_per_atom": -0.032, "structure_is_from": "OQMD"}, {"formula": "Ga", "share_of_atoms": 0.091}], "energy_above_that_mixture_meV_per_atom": 99}, "notes_on_the_results": {"notes": ["No lower state came from starting with parallel spins."]}, "run_times": {"relaxation_and_ground_state": ["The learned potential PET-MAD, first guess at the structure, which DFT may not use (11 atoms): 16 s on 4 vCPUs (AMD EPYC).", "r²SCAN single point, 5 runs (11 atoms): from 21 s (243 k-points, light settings) to 45 s (243 k-points, spin-polarised, light settings) on 4 vCPUs (Intel Xeon), summing to 2.5 min.", "r²SCAN relaxation, 2 runs (11 atoms, 5 steps): 7 s (288 k-points) and 24 s (486 k-points) on 16 vCPUs.", "r²SCAN single point with band energies (11 atoms, 288 k-points, bands at 131 k-points): 22 s on 16 vCPUs (Intel Xeon).", "Together these used 25 vCPU-minutes."]}}